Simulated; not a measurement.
{"formula": "CaAl4O7", "space_group": "C2/c", "property": "relaxed structure and ground state", "method": {"name": "PBE+D3", "program": "dft", "in_general": "The crystal is relaxed with density functional theory in a plane-wave PAW code, using PBE+D3, with spin. That is PBE, a GGA functional, with the D3(BJ) correction for dispersion forces. DFT starts from a learned potential's guess (PET-MAD or PET-OMat) where that lies near the starting structure, and from the starting structure too where the guess goes far. A few collinear magnetic orders are tried wherever a moment survives, and the relaxation keeps the starting symmetry unless such an order lowers it. All this is at 0 K, for perfectly ordered crystals, without zero-point energy, spin–orbit coupling or a Hubbard U."}, "values": {"volume_Å3_per_atom": 12.52, "density_g_per_cm3": 2.87, "formation_energy_eV_per_atom": -3.071, "band_gap_eV": 4.12, "least_direct_gap_eV": 4.12, "magnetic_order": "none"}, "structure": {"cell": {"a": 12.855, "b": 8.906, "c": 5.46, "beta": 106.05}, "sites": [["Ca", "4e", 0, 0.1978, 0.25], ["Al", "8f", 0.1207, 0.4396, 0.7435], ["Al", "8f", 0.1626, 0.0859, 0.8066], ["O", "4e", 0, 0.4679, 0.25], ["O", "8f", 0.1155, 0.0568, 0.0763], ["O", "8f", 0.1182, 0.2538, 0.6469], ["O", "8f", 0.1929, 0.4422, 0.0799]], "relaxed_in": "PBE+D3", "starting_structure": "a measured one from the Crystallography Open Database", "before_relaxation": {"space_group": "C2/c", "cell": {"a": 12.886, "b": 8.883, "c": 5.442, "beta": 106.9}, "sites": [["Ca", "4e", 0, 0.1894, 0.25], ["Al", "8f", 0.1212, 0.4414, 0.7419], ["Al", "8f", 0.163, 0.0854, 0.8076], ["O", "4e", 0, 0.4714, 0.25], ["O", "8f", 0.1155, 0.0514, 0.0653], ["O", "8f", 0.1183, 0.2535, 0.6483], ["O", "8f", 0.1952, 0.443, 0.0829]]}}, "measured": ["Measured at 295 K: a = 12.886 Å, b = 8.883 Å, c = 5.442 Å and β = 106.90° (Personal communication to COD, 2012; COD 3500014). The relaxed volume is 0.8% larger. In the measured cell, the relaxed fractional coordinates put every atom within 0.08 Å of its measured place."], "notes_on_the_results": {"notes": ["Relaxed CaAl₄O₇: space group C2/c, 24 atoms in the primitive cell, 12.52 Å³ per atom, 2.87 g/cm³", "Neighbours: Ca has 5 O (2 at 2.33, 2 at 2.34 and 1 at 2.40 Å) [distorted CaO₅ trigonal bipyramid; 2 more O at 3.01 Å]. Al1 and Al2 have 4 O at 1.73 to 1.81 Å [AlO₄ tetrahedron, angles 100 to 121°]. O1, O2 and O3 have 2 Al at 1.73 to 1.77 Å (124 to 134° apart) and 1 Ca at 2.33 to 2.40 Å. O4 has 3 Al (1 at 1.80 and 2 at 1.81 Å). The shortest Al–Al distance is 2.93 Å and Ca–Al 3.24 Å.", "Formation energy: −3.071 eV per atom, from fcc Ca (space group Fm-3m), fcc Al (space group Fm-3m) and O₂ molecules.", "Magnetism: no moments survive from a start with parallel spins.", "Band gap (PBE+D3): 4.12 eV, direct, at Γ."]}, "run_times": {"this_calculation": ["PBE+D3 single point (24 atoms, 36 k-points, spin-polarised): 9 s on 4 vCPUs (AMD EPYC).", "PBE+D3 single point (24 atoms, 135 k-points): 6 s on 16 vCPUs (AMD EPYC).", "PBE+D3 relaxation (24 atoms, 36 k-points, 6 steps): 5 s on 16 vCPUs (AMD EPYC).", "PBE+D3 single point with band energies (24 atoms, 36 k-points, bands at 78 k-points): 7 s on 16 vCPUs (AMD EPYC).", "PBE+D3 single point with band energies (24 atoms, 36 k-points, bands at 5 k-points): 7 s on 4 vCPUs (AMD EPYC).", "s-dftd3, D3 dispersion energies at several volumes (24 atoms): 1 s on 4 vCPUs (Intel Xeon).", "Together these used 5.9 vCPU-minutes."]}}